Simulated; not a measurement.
{"formula": "CoV3O8", "space_group": "P1", "property": "relaxed structure and formation energy", "method": {"name": "r²SCAN+U (U = 2.3 eV on Co and 1 eV on V)", "program": "dft", "known_error": "On oxides and halides with a U in our tests, it missed measured formation enthalpies by 0.03 eV per atom and volumes by 1% on average. Its competing phases and elements may have used any of our builds. Put on one zero, their energies agreed within 0.13 meV per atom in nine of ten, but about one magnetic run in fifty ended in another state."}, "notes": ["DFT took every step of the relaxation. No distortion of lower symmetry was looked for, except any that an order of spins or orbitals brings, so the crystal may be unstable against one.", "The hull is built from a list of measured and predicted phases of these elements, in the same method. Most of those were relaxed by a learned potential and then loosely by DFT, which in a few left the potential's cell as it was.", "The energies of the metals with a U, and of O₂, F₂ and Cl₂, each have a shift that is fitted to measured formation enthalpies.", "A label such as V1 counts that element's sites, in the structure's order.", "The formation energy is relative to Co's fitted energy, V's fitted energy and O₂'s fitted energy.", "Its gap is called direct or indirect in the zone of the magnetic cell, which is twice as large as the crystal's primitive cell and folds its bands.", "In our tests on oxides, the gap in r²SCAN with a U missed measured ones by 0.5 eV on average, and was about as often too wide as too narrow.", "r²SCAN+U can choose the wrong magnetic order, or give one to a crystal that really has none."], "caution": "Some of these results are doubtful; see the notes after them.", "structure": {"cell": {"a": 5.773, "b": 5.72, "c": 7.887, "alpha": 89.59, "beta": 89.69, "gamma": 89.62}, "sites": [["Co", "1a", 0, 0, 0], ["V", "1a", 0.0093, 0.5026, 0.7467], ["V", "1a", 0.4973, 0.9346, 0.2516], ["V", "1a", 0.5101, 0.4319, 0.4993], ["O", "1a", 0.0185, 0.772, 0.8229], ["O", "1a", 0.034, 0.3064, 0.901], ["O", "1a", 0.2367, 0.4649, 0.5965], ["O", "1a", 0.2349, 0.9484, 0.1676], ["O", "1a", 0.5204, 0.1483, 0.4122], ["O", "1a", 0.5418, 0.6545, 0.3458], ["O", "1a", 0.6998, 0.9797, 0.1059], ["O", "1a", 0.7432, 0.4595, 0.6409]], "relaxed_in": "r²SCAN+U (U = 2.3 eV on Co and 1 eV on V)", "before_relaxation": {"source": "a calculated one from the Materials Project", "space_group": "P1", "cell": {"a": 5.585, "b": 5.592, "c": 7.347, "alpha": 89.47, "beta": 89.5, "gamma": 89.94}, "sites": [["Co", "1a", 0, 0, 0], ["V", "1a", 0.0098, 0.4997, 0.75], ["V", "1a", 0.4982, 0.8683, 0.2441], ["V", "1a", 0.5108, 0.365, 0.4976], ["O", "1a", 0.0582, 0.7923, 0.7954], ["O", "1a", 0.0611, 0.3319, 0.9387], ["O", "1a", 0.2012, 0.4046, 0.5662], ["O", "1a", 0.2034, 0.8971, 0.1968], ["O", "1a", 0.564, 0.0573, 0.4342], ["O", "1a", 0.5715, 0.5633, 0.3076], ["O", "1a", 0.6649, 0.9538, 0.0617], ["O", "1a", 0.7045, 0.4531, 0.6806]]}}, "values": {"formation_energy_eV_per_atom": -2.138, "energy_above_hull_meV_per_atom": 78, "band_gap_eV": 0.85, "gap_is_direct": false, "least_direct_gap_eV": 0.89, "density_g_per_cm3": 2.17, "volume_Å3_per_atom": 21.7, "magnetic_order": "antiferromagnetic", "kind_of_order_is_decided_in_this_method": true, "net_moment_μB_per_formula_unit": 0.0, "dimensions_of_bonding": 3, "is_polar": true, "nearest_neighbours_Å": {"V–O": 1.66, "Co–O": 1.92}, "neighbours": {"Co": "4 O at 1.92 Å [CoO₄ tetrahedron]", "V1 and V2": "4 O at 1.66 to 1.78 Å [VO₄ tetrahedron]", "V3": "4 O (3 at 1.76 and 1 at 1.77 Å) [VO₄ tetrahedron, angles 107 to 114°]", "O1, O2, O4 and O7": "1 V at 1.66 Å and 1 Co at 1.92 Å (V–O–Co 154 to 161°)", "O3, O5, O6 and O8": "2 V at 1.76 to 1.78 Å (156 to 169° apart)"}, "shortest_distances_of_other_pairs_Å": {"V–V": 3.46, "Co–V": 3.49}, "lowest_mixture_of_other_formulas": [{"formula": "CoV2O6", "space_group": "C2/m", "share_of_atoms": 0.75, "formation_energy_eV_per_atom": -2.125, "structure_is_from": "the Materials Project"}, {"formula": "VO2", "space_group": "P2_1/c", "share_of_atoms": 0.25, "formation_energy_eV_per_atom": -2.465, "structure_is_from": "our own calculations"}], "energy_above_that_mixture_meV_per_atom": 73}, "notes_on_the_results": {"notes": ["The crystal's relaxation moved far from the starting structure.", "Through its 4 O, Co shares corners with 4 V. Through their 4 O, V1 and V2 each share corners with 2 Co and 2 V (V–O–V 156 to 169°). Through its 4 O, V3 shares corners with 4 V (V–O–V 156 to 169°).", "The crystal lies 78 meV per atom above another structure of this formula, one from the Materials Project in space group Iba2. That structure has a formation energy of −2.216 eV per atom and 12.3 Å³ per atom, and is listed with 48 atoms in its primitive cell. On its own mesh of k-points, that structure's gap is 1.7 eV in r²SCAN+U (a full calculation may find another magnetic order, and a gap that differs by about 1 eV).", "The CoV₂O₆ in the mixture lies 2 meV per atom below a measured form, which is in space group P-1 (COD 2002873).", "In rougher runs, whose k-points may differ, another magnetic order lies only 3.5 meV per magnetic atom above the one that is given, and has a gap in r²SCAN+U that is about 0.5 eV narrower.", "Occupations of the d shells' natural orbitals, out of 1 for each spin, with U = 2.3 eV on Co and 1 eV on V: Co, majority 0.99 × 3, 0.98 × 2 and minority 0.98, 0.97, 0.10 × 2, 0.09; V1, majority 0.36, 0.33, 0.32, 0.31, 0.29 and minority 0.35 × 2, 0.32, 0.30 × 2; V2, majority 0.36, 0.33, 0.32, 0.31, 0.30 and minority 0.35 × 2, 0.33, 0.31, 0.28; V3, majority 0.89, 0.30, 0.29, 0.27, 0.26 and minority 0.27, 0.26, 0.25, 0.23, 0.17.", "The electrons with a U may settle in several states, and this is the lowest that a search found in this cell."]}, "run_times": {"relaxation_and_ground_state": ["The learned potential PET-OMat, first guess at the structure, which DFT may not use (12 atoms): 9 s on 4 vCPUs (AMD EPYC).", "r²SCAN+U single point, 8 runs (12 atoms): from 29 s to 46 s (both of those: 36 k-points, spin-polarised) on 4 vCPUs (Intel Xeon), summing to 4.8 min.", "r²SCAN+U single point, 50 runs (spin-polarised): from 7 s (24 atoms, 12 k-points, light settings) to 84 s (12 atoms, 192 k-points) on 16 vCPUs, summing to 24 min.", "r²SCAN+U search for the lowest filling of the orbitals, 4 runs (spin-polarised, light settings): from 44 s to 82 s (both of those: 24 atoms, 8 k-points) on 4 vCPUs (Intel Xeon), summing to 4.6 min.", "r²SCAN+U relaxation, 10 runs (spin-polarised): from 11 s (12 atoms, 36 k-points, 2 steps) to 2.5 min (12 atoms, 64 k-points, 19 steps) on 16 vCPUs, summing to 11 min.", "r²SCAN+U single point with band energies, 2 runs (24 atoms, 90 k-points, spin-polarised): 32 s (bands at 29 k-points) and 3.0 min (bands at 155 k-points) on 16 vCPUs.", "Together these used 11 vCPU-hours."]}}